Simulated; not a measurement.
{"formula": "Ba3InP3", "space_group": "Pnma", "property": "orbital make-up of the electronic states", "method": {"name": "r²SCAN+rVV10, with Löwdin's projections of the states", "program": "our DFT code", "known_error": "In our tests on 61 crystals, our DFT code and VASP agreed within 0.05 eV on a centre and 1 point on a share nine times in ten, but another choice of orbitals often changes a share by 10 to 60% of itself, and typically moves a centre by 0.1 eV, or by 0.3 for an early metal's d and 0.7 for a metal's p."}, "notes": ["Our DFT code projects the states on free atoms' orbitals, made orthogonal by Löwdin's method, and our own script averages over energy, so counts and shares are approximate.", "A shell's centre is the mean energy of the middle 80% of its filled states, over all its element's atoms, and its marks are the means around their 10% and 90% points. Its count includes its share of the bonds, so a formally empty shell has one too.", "Energies are from the valence-band top, and states are counted down to −17 eV. A shell may have gaps between its marks, so its centre is a mean and needn't be a level. Weight in a distant band can pull a mark far out, and the centre too.", "The shares of the highest filled and the lowest empty state are means over any states that are degenerate with them. Those within 0.3 eV can differ, since a flatter band nearby can outweigh that state.", "The rest of the states lies in shells that aren't named, such as most elements' outer s, or in no orbital, as between the atoms. Most metals' empty p shells aren't projected on, so their neighbours' counts and shares take in part of that weight.", "The empty d shell of Ba is projected on for the shares, and not for the counts.", "The d shell of Ba is wide enough to take in part of the neighbours' states, so its weight in the filled states can be too high.", "These states are calculated without spin–orbit coupling, which would split Ba 5p and In 5p."], "caution": "The crystal's structure or ground state is in some doubt; see the notes after the results.", "structure": {"cell": {"a": 13.748, "b": 4.5, "c": 14.124}, "sites": [["Ba", "4c", 0.0829, 0.25, 0.1066], ["Ba", "4c", 0.2768, 0.25, 0.303], ["Ba", "4c", 0.3652, 0.25, 0.0021], ["In", "4c", 0.0529, 0.25, 0.7038], ["P", "4c", 0.0409, 0.25, 0.3503], ["P", "4c", 0.0843, 0.25, 0.8835], ["P", "4c", 0.2294, 0.25, 0.6303]], "relaxed_in": "r²SCAN+rVV10", "starting_structure": "a calculated one from the Alexandria database"}, "values": {"filled_shells": {"Ba 5p": {"electrons_per_atom": 6.0, "centre_eV": -12.94, "lower_mark_eV": -13.4, "upper_mark_eV": -12.1}, "In 5s": {"electrons_per_atom": 1.1, "centre_eV": -5.91, "lower_mark_eV": -10.0, "upper_mark_eV": -4.2}, "In 5p": {"electrons_per_atom": 2.0, "centre_eV": null, "lower_mark_eV": null, "upper_mark_eV": -1.5}, "P 3p": {"electrons_per_atom": 4.6, "centre_eV": -1.26, "lower_mark_eV": -3.5, "upper_mark_eV": -0.4}}, "shares_within_0.3_eV_of_the_valence_band_top_percent": {"P 3p": 81, "Ba 5d": 14, "In 5p": 1, "the rest": 5}, "shares_within_0.3_eV_of_the_conduction_band_bottom_percent": {"Ba 5d": 49, "In 5p": 16, "P 3p": 14, "In 5s": 8, "the rest": 13}, "shares_of_the_highest_filled_state_percent": {"P 3p": 85, "Ba 5d": 11, "the rest": 4}, "shares_of_the_lowest_empty_state_percent": {"Ba 5d": 56, "In 5p": 15, "P 3p": 12, "In 5s": 6, "the rest": 11}}, "ground_state": {"method": "r²SCAN+rVV10", "program": "our DFT code", "energy_above_hull_meV_per_atom": 0, "magnetic_order": "none"}, "notes_on_the_results": {"notes": ["Part of In 5p lies far down, among the s bands, which pull its lower mark down to −10.7 eV, and can pull its centre too, which comes out at −4.12 eV, so neither is given as a value.", "The highest energy at which Ba 5p holds most of the states is −12.46 eV, and the next band begins 2.35 eV above that.", "The remaining notes are on the crystal's structure and ground state.", "Learned potentials relaxed some other structures of this formula and put them higher, and DFT didn't calculate them, so one may still be lower.", "At its size, the gap in r²SCAN+rVV10 is typically 20 to 40% too narrow, by our tests, and can be under half the real one."]}, "run_times": {"this_property": ["Our DFT code, r²SCAN+rVV10 single point with density of states, 2 runs (28 atoms, 63 k-points, 208-point k-mesh for the density of states): 92 s to 2.4 min each on 16 vCPUs (AMD EPYC).", "Of these, the runs added for the analysis of the shells (methods run: r²SCAN+rVV10) used 38 vCPU-minutes.", "Of these, the runs added for the analysis of the band edges (methods run: r²SCAN+rVV10) used 25 vCPU-minutes.", "A calculation may also rest on runs that weren't added for it."]}}